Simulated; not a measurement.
{"formula": "Pb6O(BO3)3F", "space_group": "Pbcm", "property": "relaxed structure and formation energy", "method": {"name": "r²SCAN", "program": "dft", "known_error": "On oxides and halides in our tests, it missed measured formation enthalpies by 0.07 eV per atom and volumes by 1% on average. Its competing phases and elements may have used any of our builds. Put on one zero, their energies agreed within 0.13 meV per atom in nine of ten, but about one magnetic run in fifty ended in another state."}, "notes": ["A learned potential took the relaxation's first steps, and DFT finished it. No distortion of lower symmetry was looked for, except any that an order of spins or orbitals brings, so the crystal may be unstable against one.", "The values with spin–orbit coupling rest on a further run, with no atom moved. All the others leave it out. In our tests on four compounds of Pb, formation energies lay 0.12 eV per atom below measured enthalpies on average without the coupling, and 0.03 below with it.", "The hull is built from a list of measured and predicted phases of these elements, in the same method. Most of those were relaxed by a learned potential and then loosely by DFT, which in a few left the potential's cell as it was.", "Without spin–orbit coupling, which lowers free atoms of Tl, Pb, Bi and Po, the cohesive energy is too high.", "A label such as Pb1 counts that element's sites, in the structure's order.", "The formation energy is relative to fcc Pb, α-rhombohedral B, O₂ molecules and F₂ molecules.", "Our list of phases has no other structure of this formula, so none was compared.", "The gap in r²SCAN is typically 20 to 30% too narrow, by our tests.", "With spin–orbit coupling a gap in r²SCAN is usually too narrow, so it needn't be nearer the real one than the gap without."], "caution": "Some of these results are doubtful; see the notes after them.", "structure": {"cell": {"a": 6.888, "b": 17.216, "c": 11.132}, "sites": [["Pb", "4d", 0.0702, 0.0297, 0.25], ["Pb", "4d", 0.4151, 0.4366, 0.25], ["Pb", "8e", 0.0103, 0.1645, 0.5894], ["Pb", "8e", 0.4678, 0.6551, 0.0624], ["B", "4d", 0.3069, 0.2263, 0.25], ["B", "8e", 0.2779, 0.0053, 0.5032], ["O", "4d", 0.085, 0.4107, 0.25], ["O", "4d", 0.4065, 0.1537, 0.25], ["O", "8e", 0.2302, 0.5349, 0.5984], ["O", "8e", 0.2785, 0.0859, 0.5066], ["O", "8e", 0.2716, 0.2421, 0.6402], ["O", "8e", 0.3279, 0.5333, 0.1081], ["F", "4d", 0.1568, 0.7725, 0.25]], "relaxed_in": "r²SCAN", "before_relaxation": {"source": "a calculated one from the Materials Project", "space_group": "Pbcm", "cell": {"a": 6.863, "b": 17.279, "c": 11.403}, "sites": [["Pb", "4d", 0.0699, 0.0304, 0.25], ["Pb", "4d", 0.4159, 0.4357, 0.25], ["Pb", "8e", 0.0046, 0.1663, 0.5919], ["Pb", "8e", 0.4675, 0.6551, 0.0646], ["B", "4d", 0.306, 0.2251, 0.25], ["B", "8e", 0.2738, 0.006, 0.5035], ["O", "4d", 0.0816, 0.4087, 0.25], ["O", "4d", 0.4008, 0.1509, 0.25], ["O", "8e", 0.2301, 0.5353, 0.5964], ["O", "8e", 0.272, 0.0871, 0.5058], ["O", "8e", 0.2737, 0.2428, 0.6417], ["O", "8e", 0.3223, 0.5322, 0.108], ["F", "4d", 0.1629, 0.7667, 0.25]]}}, "values": {"formation_energy_eV_per_atom": -1.894, "energy_above_hull_meV_per_atom": 2, "cohesive_energy_eV_per_atom": 5.13, "band_gap_eV": 3.3, "gap_is_direct": true, "least_direct_gap_eV": 3.3, "density_g_per_cm3": 7.32, "volume_Å3_per_atom": 16.5, "magnetic_order": "none", "formation_energy_with_spin_orbit_eV_per_atom": -1.809, "band_gap_with_spin_orbit_eV": 3.11, "least_direct_gap_with_spin_orbit_eV": 3.11, "dimensions_of_bonding": 3, "is_polar": false, "nearest_neighbours_Å": {"B–O": 1.36, "Pb–O": 2.25, "Pb–F": 2.39}, "neighbours": {"Pb1": "3 O (2 at 2.30 and 1 at 2.31 Å) [distorted PbO₃ trigonal pyramid]", "Pb2": "7 O (3 at 2.32 to 2.37 and 4 at 2.89 to 3.01 Å) [PbO₃ trigonal pyramid; 2 more O at 3.46 Å]", "Pb3": "4 O (3 at 2.27 to 2.47 and 1 at 2.78 Å) and 1 F at 2.39 Å", "Pb4": "4 O (3 at 2.25 to 2.36 and 1 at 2.67 Å) [PbO₄, all to one side, with angles of 57 to 143°; 2 more O at 3.19 to 3.25 Å]", "B1 and B2": "3 O at 1.36 to 1.43 Å", "O1": "4 Pb (2 at 2.27, 1 at 2.31 and 1 at 2.32 Å)", "O2 and O6": "1 B at 1.39 to 1.43 Å and 2 Pb at 2.26 to 2.37 Å", "O3": "1 B at 1.37 Å and 3 Pb (1 at 2.30, 1 at 2.78 and 1 at 3.01 Å)", "O4": "1 B at 1.39 Å and 3 Pb (1 at 2.25, 1 at 2.47 and 1 at 2.89 Å)", "O5": "1 B at 1.36 Å and 2 Pb at 2.31 and 2.67 Å", "F": "2 Pb at 2.39 Å (97° apart)"}, "shortest_distances_of_other_pairs_Å": {"Pb–B": 2.88, "Pb–Pb": 3.55}, "lowest_mixture_of_other_formulas": [{"formula": "Pb8O3(B2O5)(BO3)2", "space_group": "Aea2", "share_of_atoms": 0.65, "formation_energy_eV_per_atom": -1.81, "structure_is_from": "the Materials Project"}, {"formula": "Pb2(BO3)F", "space_group": "P6_3/m", "share_of_atoms": 0.35, "formation_energy_eV_per_atom": -2.055, "structure_is_from": "the Materials Project"}], "energy_above_that_mixture_meV_per_atom": 2}, "notes_on_the_results": {"notes": ["Through its 3 to 7 O and 0 to 1 F, each Pb shares edges with 0 to 3 Pb and 0 to 2 B, and corners with 1 to 7 Pb and 2 to 3 B. Through its 3 O, B1 shares edges with 2 Pb, and corners with 2 Pb. Through its 3 O, B2 shares an edge with 1 Pb, and corners with 6 Pb.", "The relaxed crystal is itself among the listed phases, one from the Materials Project, and the Materials Project or the COD lists a sample in its space group.", "No moments survive from a start with parallel spins.", "The band gap is direct, at Γ.", "Its band edges weren't searched for again with spin–orbit coupling, so its gap with that may be too wide."]}, "run_times": {"relaxation_and_ground_state": ["The learned potential PET-MAD, first guess at the structure, which DFT may not use (80 atoms): 18 s on 4 vCPUs (Intel Xeon).", "r²SCAN single point, 3 runs (80 atoms): from 11 s (6 k-points) to 26 s (36 k-points) on 16 vCPUs (AMD EPYC), summing to 62 s.", "r²SCAN relaxation (80 atoms, 8 k-points, 9 steps): 5 s on one H100 GPU.", "r²SCAN single point with band energies (80 atoms, 8 k-points, bands at 24 k-points): 39 s on 16 vCPUs (AMD EPYC).", "r²SCAN single point with band energies (80 atoms, 8 k-points, bands at 4 k-points): 59 s on 4 vCPUs (AMD EPYC 9R45).", "r²SCAN+SOC single point with band energies (80 atoms, 6 k-points, bands at 11 k-points): 1.9 min on 16 vCPUs (Intel Xeon).", "Together these used 62 vCPU-minutes and 5 s of an H100."]}}